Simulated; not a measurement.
{"formula": "GdPd3", "space_group": "Pm-3m", "property": "optical response and colour of a metal", "method": {"name": "r²SCAN", "program": "dft", "known_error": "In our tests on 21 metals, its reflectance near 633 nm missed the measured one by 4 percentage points in the median, but by 19 to 28 in copper, TiN and AuAl₂, and in an earlier test by 38 in VN."}, "notes": ["The spectrum is that of independent particles, without local fields or spin–orbit coupling. The free electrons' damping isn't calculated, but taken as 0.1 eV. The transitions between bands are smeared by 0.1 eV, and their lifetimes, which would smooth peaks and dips, are left out.", "A reflectance is a flat surface's at normal incidence, and the colour is that of its mirror reflection in daylight. They and ε are means over polarisations. The film is free-standing and has that mean ε, and the sunlight is AM1.5G. The sphere is far smaller than the wavelength, and a value for a range is a mean over photon energy. The dip is the lowest clear local minimum from 390 to 750 nm, and its place is only rough.", "These are the figures of the magnetic order that is given, and can change much with that order. The plasma energy and colour can be far off if the moments are false. r²SCAN misplaces the f levels of Gd, so the transitions from or to them are unreliable.", "The lowest plasmon is taken as the first energy at which ε₁ rises through zero with an ε₂ under 2, or under 5 if that zero is sharp. The strongest peak of energy loss can lie far higher.", "The remaining notes are on the crystal's structure and ground state.", "r²SCAN can choose the wrong magnetic order in a metal."], "caution": "The crystal's structure or ground state is in some doubt; see the notes after the results.", "values": {"unscreened_plasma_energy_of_free_electrons_eV": 4.53, "lowest_plasmon_eV": 1.01, "interband_onset_eV": null, "width_of_clear_window_above_plasmon_eV": 0.15, "reflectance_percent": {"450 nm": 58, "550 nm": 48, "633 nm": 40, "650 nm": 39}, "permittivity_at_633_nm": {"ε1": 15, "ε2": 10}, "dip_in_reflectance": {"wavelength_nm": 660, "reflectance_percent": 39}, "interband_ε2": {"0.5 eV": 3.6, "0.75 eV": 0.67, "1 eV": 0.37, "1.25 eV": 3.3, "1.5 eV": 14, "2 eV": 10, "3 eV": 23, "5 eV": 11}, "colour_CIELAB": {"L*": 74, "a*": -1, "b*": -10, "C*": 10}, "sunlight_absorbed_by_an_opaque_piece_percent": 52, "daylight_through_a_10_nm_film_percent": 24, "absorption_of_a_small_sphere_in_water_um2_per_um3": {"400 to 700 nm": 7.5, "700 to 1350 nm": 6.7}, "mean_interband_ε2_from_800_to_2500_nm": 3.5}, "structure": {"cell": {"a": 4.115}, "sites": [["Gd", "1a", 0, 0, 0], ["Pd", "3c", 0, 0.5, 0.5]], "relaxed_in": "r²SCAN", "starting_structure": "a measured one from the Crystallography Open Database"}, "ground_state": {"method": "r²SCAN", "program": "dft", "energy_above_hull_meV_per_atom": 0, "magnetic_order": "antiferromagnetic", "kind_of_order_is_decided_in_this_method": false}, "notes_on_the_results": {"notes": ["With the transitions between bands, the lowest plasmon lies at 1.01 eV, where the mean ε₁ rises through zero and ε₂, with the free electrons' part, is 2.3. With such a loss a zero counts only if its width is under a fifth of its energy, and this one's width is 0.08 eV, which depends on the assumed damping.", "Up to 8 eV, the mean ε₂ of the transitions between bands has local peaks of 14 at 1.6 eV, 32 at 2.8 eV and 16 at 4.1 eV. It is already over 1 at 0.3 eV, the lowest energy that is looked at, so no onset is given. But it falls under 1 higher up. Counting only energies below 5 eV, it stays there longest from 0.67 eV, and that stretch ends at 1.16 eV. It stays under 1 from the plasmon up to 1.16 eV, which is a clear window of 0.15 eV.", "Between 0.5 and 5 eV, a small sphere of it in water absorbs with its most prominent peak at 0.95 eV, where its cross-section for each volume is 36 μm² per μm³ and ε is −3.4 + 2.8i. By 5 eV that cross-section has risen further, to 46. The sphere's plasmon needs ε₁ near −3.5 and a small ε₂.", "The remaining notes are on the crystal's structure and ground state.", "The magnetic order is undecided, since the lowest states are too close to rank with confidence."]}, "run_times": {"this_property": ["r²SCAN single point with independent-particle optics (8 atoms, 12×12×12 k-mesh, 96 empty bands, spin-polarised): 13 min on 16 vCPUs (AMD EPYC)."]}}